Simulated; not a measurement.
{"formula": "NbPd2Te3", "space_group": "P2_1/m", "property": "Bader charges", "method": {"name": "r²SCAN+rVV10, with Bader's analysis of the density", "program": "our DFT code", "known_error": "In our tests on over 100 crystals, our DFT code's and VASP's mean charges of an element differed by 0.01 e in the median, and by about 0.3 e at most, in perchlorates, where our DFT code's match a calculation with all the electrons."}, "notes": ["Sites are numbered by element in the order of the structure's list, and are given only where an element's atoms differ by 0.05 e or more.", "A Bader charge is not an oxidation state: in a salt it's usually smaller, and in an alloy it also counts how the atoms share the space.", "Our own script averages the atoms' charges, and gives any maximum of the density on a bond between two like atoms of a non-metal or metalloid to those atoms.", "Electrons between the atoms, as in an electride, count as an atom's unless the density has a maximum there.", "The values leave out spin–orbit coupling."], "values": {"mean_charges_e": {"Pd": -0.35, "Nb": 1.34, "Te": -0.21}, "charges_of_unlike_sites_e": {"Pd1": -0.39, "Pd2": -0.31, "Te1": -0.07, "Te2": -0.25, "Te3": -0.32}, "mean_basin_volumes_Å3": {"Pd": 18.6, "Nb": 14.6, "Te": 31.9}}, "structure": {"cell": {"a": 7.653, "b": 3.798, "c": 10.478, "beta": 104.25}, "sites": [["Pd", "2e", 0.0598, 0.25, 0.4278], ["Pd", "2e", 0.6052, 0.25, 0.0893], ["Nb", "2e", 0.2117, 0.25, 0.7045], ["Te", "2e", 0.5729, 0.25, 0.8218], ["Te", "2e", 0.6975, 0.25, 0.4779], ["Te", "2e", 0.9626, 0.25, 0.1657]], "relaxed_in": "r²SCAN+rVV10", "starting_structure": "a calculated one from the Open Quantum Materials Database"}, "ground_state": {"method": "r²SCAN+rVV10", "program": "our DFT code", "energy_above_hull_meV_per_atom": 13, "magnetic_order": "none"}, "run_times": {"this_property": ["Our DFT code, r²SCAN+rVV10 single point with Bader charges (12 atoms, 320 k-points): 21 s on 16 vCPUs (AMD EPYC)."]}}